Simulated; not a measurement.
{"formula": "Fr2SeCl6", "space_group": "Fm-3m", "property": "refractive index and optical absorption", "method": {"name": "r²SCAN+rVV10 by independent particles, moved to HSE06's gap, without excitons, local fields, phonons or spin–orbit coupling", "program": "dft", "known_error": "In our tests on 54 crystals with direct gaps over 1.2 eV, it missed the refractive index measured below the gap by 3% on average, while Abbe numbers were about a quarter too high, and absorption near the edge was often only half the measured."}, "notes": ["The onsets share the error of HSE06's gap. In our tests on 150 semiconductors to which it gave 1 to 4 eV, HSE06 missed the measured gap by 0.3 eV on average, and was up to about 1 eV too narrow in ionic ones.", "The remaining notes are on the crystal's structure and ground state.", "Nearly all the compounds of Fr from which the hull is built are copies of like elements' compounds, so a missing competing phase is likelier than usual.", "The gap of a halide in r²SCAN+rVV10 is typically 25 to 35% too narrow, by our tests."], "values": {"refractive_index_at_long_wavelengths": 2.05, "electronic_permittivity": 4.22, "refractive_index_at_589_nm": 2.17, "abbe_number": 11, "onset_of_direct_absorption_at_1_per_μm_eV": 3.55, "onset_above_band_gap_eV": 0.19, "onset_of_direct_absorption_at_10_per_μm_eV": 3.61, "direct_absorption_at_589_nm_per_μm": 0, "efficiency_of_an_ideal_solar_cell_0.5_μm_thick_by_direct_absorption_percent": 1.0}, "structure": {"cell": {"a": 10.36}, "sites": [["Fr", "8c", 0.25, 0.25, 0.25], ["Se", "4a", 0, 0, 0], ["Cl", "24e", 0.2341, 0, 0]], "relaxed_in": "r²SCAN+rVV10", "starting_structure": "a guess, made by putting other elements into another crystal's structure, with its cell estimated from like compounds, by learned potentials and a fit to DFT's volumes"}, "ground_state": {"method": "r²SCAN+rVV10", "program": "dft", "energy_above_hull_meV_per_atom": 0, "magnetic_order": "none"}, "notes_on_the_results": {"notes": ["Every transition is moved up by 0.59 eV, which makes the least direct gap 3.55 eV, as in HSE06. The band gap in HSE06 is 3.36 eV, and without phonons nothing is absorbed between the two.", "The transition across r²SCAN+rVV10's least direct gap, at L, is allowed: its Kane energy 2|p|²/m is 1.57 eV, as a mean over polarisations.", "Up to 11 eV, the mean ε₂, smoothed by 0.1 eV, has peaks of 7.8 at 4.2 eV, 8.6 at 5.4 eV and 4.3 at 10.4 eV."]}, "run_times": {"this_property": ["HSE06 single point (9 atoms, 4×4×4 k-mesh): 7 s on 16 vCPUs (AMD EPYC).", "r²SCAN+rVV10 single point with independent-particle optics, 2 runs (9 atoms, 4×4×4 k-mesh): 36 s (1 k-point for the optics, 21 empty bands) and 2.7 min (49 empty bands, k·p interpolation between the k-points) on 4 vCPUs (Intel Xeon).", "Together these used 15 vCPU-minutes."]}}